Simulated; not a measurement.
{"formula": "Pd2MnSn", "space_group": "Fm-3m", "property": "Mössbauer parameters", "of": {"nucleus": "119Sn"}, "method": {"name": "r²SCAN", "program": "dft", "known_error": "In our tests its isomer shifts missed 27 measured ones by 0.12 mm/s on average, and its splittings were typically a quarter off, and too large for tin(II)."}, "notes": ["The parameters are for atoms at rest.", "The hyperfine field rests on the calculated magnetic order, leaves out its orbital and dipolar parts, and isn't given as a value. At Sb in Pd₂MnSb it was 15% too large (Phys. Rev. C 13, OSTI 7362589).", "The isomer shift is against CaSnO₃ or SnO₂, from the density at the nucleus by a straight line that is fitted to measured shifts. How well it ranks similar crystals hasn't been tested.", "The values leave out spin–orbit coupling.", "The remaining notes are on the crystal's structure and ground state.", "r²SCAN can give a metal moments that are too large, or that the real one lacks, and can choose the wrong order."], "structure": {"cell": {"a": 6.39}, "sites": [["Pd", "8c", 0.25, 0.25, 0.25], ["Mn", "4a", 0, 0, 0], ["Sn", "4b", 0.5, 0.5, 0.5]], "relaxed_in": "r²SCAN", "starting_structure": "a measured one from the Crystallography Open Database"}, "values": {"sites": {"Sn": {"isomer_shift_mm_per_s": 1.38, "quadrupole_splitting_mm_per_s": 0, "contact_hyperfine_field_T": null}}}, "ground_state": {"method": "r²SCAN", "program": "dft", "energy_above_hull_meV_per_atom": 0, "magnetic_order": "ferromagnetic"}, "notes_on_the_results": {"notes": ["At Sn the calculation gives a contact hyperfine field of +2.1 T, counted as positive along the crystal's net spin moment.", "By Löwdin's projections, Sn's valence shell holds 1.39 s and 3.15 p electrons. These counts move charge from anions to cations, so they compare only between sites with like neighbours, and to about 0.03 electron. In a few test crystals an s electron was worth about +3.6 mm/s of shift, and a p electron −0.4."]}, "run_times": {"this_property": ["r²SCAN single point with electric field gradients (4 atoms, 25×25×25 k-mesh, spin-polarised): 52 s on 16 vCPUs (AMD EPYC).", "r²SCAN single point with electric field gradients (4 atoms, 18×18×18 k-mesh, spin-polarised): 56 s on 4 vCPUs (Intel Xeon).", "r²SCAN single point (4 atoms, 16×16×16 k-mesh, spin-polarised): 55 s on 4 vCPUs (Intel Xeon).", "Together these used 21 vCPU-minutes."]}}